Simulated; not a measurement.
{"formula": "Ta3SeBr4Cl3", "space_group": "P3m1", "property": "spin–orbit splittings at the band edges", "method": {"name": "r²SCAN with spin–orbit coupling", "program": "dft", "known_error": "In our tests on 11 semiconductors with no atom heavier than tellurium, r²SCAN's split-off energies were typically 5% under the measured ones (in Carrier and Wei, arXiv:cond-mat/0403409), while its gaps are usually too narrow, and its spin splittings have had only one test against measurement (Sakano et al., arXiv:1205.3005)."}, "notes": ["The bands, and so the gap, were made self-consistent with spin–orbit coupling, with no atom moved.", "Coordinates of k are in the reciprocal axes of the conventional cell."], "caution": "The crystal's structure or ground state is in some doubt; see the notes after the results.", "values": {"r²SCAN_gap_without_the_coupling_eV": 1.04, "r²SCAN_gap_with_the_coupling_eV": 1.04, "valence_top_at": "near k = (0.42, 0, 0.08)", "conduction_bottom_at": "near k = (0.46, 0, 0)", "valence_spin_splitting_meV": 20, "valence_spin_splitting_coefficient_α_eV_Å": 0.09, "conduction_spin_splitting_meV": 9, "conduction_spin_splitting_coefficient_α_eV_Å": 0.1}, "structure": {"cell": {"a": 7.012, "c": 6.322}, "sites": [["Ta", "3d", 0.1346, 0.8654, 0], ["Se", "1a", 0, 0, 0.3021], ["Br", "1b", "1/3", "2/3", 0.7701], ["Br", "3d", 0.502, 0.498, 0.225], ["Cl", "3d", 0.8349, 0.1651, 0.754]], "relaxed_in": "r²SCAN+rVV10", "starting_structure": "a calculated one, made by putting other elements into a structure from the Materials Project or the Crystallography Open Database and relaxing it with the learned potential PET-OMat"}, "ground_state": {"method": "r²SCAN+rVV10", "program": "dft", "energy_above_hull_meV_per_atom": 0, "magnetic_order": "none"}, "notes_on_the_results": {"notes": ["Without the coupling, neither edge is a threefold level that lies clear of the other bands, so no split-off energy is given.", "Spins at the valence edge: the band's two branches lie 20 meV apart. The edge lies 0.120 Å⁻¹ from M, where time reversal makes them meet, and 3.2 meV higher than the band there. Near M they part by 2αk, with a linear coefficient α of 0.09 eV Å roughly along [3 1 −2], 0.07 along [0 1 0], and next to nothing at right angles to both. The spins mix Rashba's pattern with Dresselhaus's. Their component along any one axis makes up at most 62% of their squared length, with each direction of k weighted by its splitting squared. The points that are equivalent to it, or nearly, have other axes, and over them all the share is 47%. Rashba's pattern makes up 25% of the spins' squared length, with the same weights.", "Spins at the conduction edge: the band's two branches lie 8.5 meV apart. The edge lies 0.043 Å⁻¹ from M, where time reversal makes them meet, and 2.2 meV lower than the band there. Near M they part by 2αk, with a linear coefficient α of 0.10 eV Å roughly along [2 1 0], under 0.05 along [0 1 0], and next to nothing at right angles to both. The spins mix Rashba's pattern with Dresselhaus's. Their component along any one axis makes up at most 86% of their squared length, with each direction of k weighted by its splitting squared. The points that are equivalent to it, or nearly, have other axes, and over them all the share is 50%. Rashba's pattern makes up 84% of the spins' squared length, with the same weights.", "The remaining notes are on the crystal's structure and ground state.", "At its size, the gap in r²SCAN+rVV10 is typically 20 to 40% too narrow, by our tests, and can be under half the real one."]}, "run_times": {"this_property": ["r²SCAN single point, 2 runs (11 atoms): 9 s (48 k-points) and 29 s (162 k-points) on 4 vCPUs (Intel Xeon).", "r²SCAN single point with band energies, 3 runs (11 atoms, 48 k-points): from 16 s (bands at 19 k-points) to 52 s (bands at 55 k-points) on 4 vCPUs (Intel Xeon), summing to 98 s.", "r²SCAN+SOC single point with band energies (11 atoms, 48 k-points, with a search for the band edges over many further k-points): 36 s on 16 vCPUs (Intel Xeon).", "Together these used 19 vCPU-minutes."]}}